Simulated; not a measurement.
{"formula": "V2PtC", "space_group": "P6_3/mmc", "property": "relaxed structure and formation energy", "method": {"name": "r²SCAN", "program": "dft", "known_error": "On alloys and other crystals with few anions or none in our tests, it missed measured formation enthalpies by 0.05 eV per atom and volumes by 1.5% on average. Its competing phases and elements may have used any of our builds. Put on one zero, their energies agreed within 0.13 meV per atom in nine of ten, but about one magnetic run in fifty ended in another state."}, "notes": ["A learned potential took the relaxation's first steps, and DFT finished it. No distortion of lower symmetry was looked for, except any that an order of spins or orbitals brings, so the crystal may be unstable against one.", "The values with spin–orbit coupling rest on a further run, with no atom moved. All the others leave it out.", "The hull is built from a list of measured and predicted phases of these elements, in the same method. Most of those were relaxed by a learned potential and then loosely by DFT, which in a few left the potential's cell as it was.", "In our tests the cohesive energies of 22 transition metals missed by 0.4 eV per atom on average, and a compound carries its elements' errors in proportion.", "The states at the Fermi level are averaged over about 0.1 eV.", "The formation energy is relative to bcc V, fcc Pt and graphite.", "Our list of phases has no other structure of this formula, so none was compared."], "values": {"formation_energy_eV_per_atom": -0.638, "energy_above_hull_meV_per_atom": 21, "cohesive_energy_eV_per_atom": 6.3, "band_gap_eV": 0.0, "states_at_fermi_level_per_eV_per_atom": 0.56, "unenhanced_sommerfeld_coefficient_mJ_per_K2_per_mol_of_atoms": 1.33, "density_g_per_cm3": 10.96, "volume_Å3_per_atom": 11.71, "magnetic_order": "none", "formation_energy_with_spin_orbit_eV_per_atom": -0.637, "band_gap_with_spin_orbit_eV": 0.0, "states_at_fermi_level_with_spin_orbit_per_eV_per_atom": 0.58, "dimensions_of_bonding": 3, "is_polar": false, "nearest_neighbours_Å": {"V–C": 2.0, "V–Pt": 2.72}, "neighbours": {"V": "3 C at 2.00 Å, 3 Pt at 2.72 Å and 9 V (3 at 2.77 and 6 at 2.88 Å)", "Pt": "6 V at 2.72 Å and 6 Pt at 2.88 Å [anticuboctahedron]", "C": "6 V at 2.00 Å [CV₆ octahedron]"}, "lowest_mixture_of_other_formulas": [{"formula": "V6C5", "space_group": "P3_112", "share_of_atoms": 0.55, "formation_energy_eV_per_atom": -0.662, "structure_is_from": "the Materials Project"}, {"formula": "VPt", "space_group": "Pmma", "share_of_atoms": 0.3, "formation_energy_eV_per_atom": -0.678, "structure_is_from": "the Materials Project"}, {"formula": "VPt2", "space_group": "Immm", "share_of_atoms": 0.15, "formation_energy_eV_per_atom": -0.615, "structure_is_from": "the Materials Project"}], "energy_above_that_mixture_meV_per_atom": 21}, "structure": {"cell": {"a": 2.881, "c": 13.033}, "sites": [["V", "4f", "1/3", "2/3", 0.5849], ["Pt", "2c", "1/3", "2/3", 0.25], ["C", "2a", 0, 0, 0]], "relaxed_in": "r²SCAN", "before_relaxation": {"source": "a calculated one, made by putting other elements into a structure from the Materials Project or the Crystallography Open Database and relaxing it with the learned potential PET-OMat", "space_group": "P6_3/mmc", "cell": {"a": 2.898, "c": 13.13}, "sites": [["V", "4f", "1/3", "2/3", 0.5846], ["Pt", "2c", "1/3", "2/3", 0.25], ["C", "2a", 0, 0, 0]]}}, "notes_on_the_results": {"notes": ["Through its 3 C, V shares edges with 3 V, and corners with 9 V (V–C–V 92 to 180°). That count leaves out Pt.", "No lower state came from starting with parallel or opposed spins."]}, "run_times": {"relaxation_and_ground_state": ["The learned potential PET-OMat, first guess at the structure, which DFT may not use (8 atoms): 9 s on 4 vCPUs (Intel Xeon).", "r²SCAN single point, 10 runs: from 5 s (8 atoms, 128 k-points, spin-polarised) to 38 s (8 atoms, 1,156 k-points) on 4 vCPUs, summing to 2.1 min.", "r²SCAN single point (16 atoms, 216 k-points, spin-polarised, light settings): 3 s on one H100 GPU.", "r²SCAN relaxation (8 atoms, 507 k-points, 5 steps): 18 s on 4 vCPUs (Intel Xeon Platinum 8488C).", "r²SCAN single point with band energies (8 atoms, 588 k-points, bands at 192 k-points): 9 s on 16 vCPUs (Intel Xeon).", "r²SCAN single point with density of states (8 atoms, 300 k-points, 2,400-point k-mesh for the density of states): 5 s on 4 vCPUs (AMD EPYC 9R45).", "r²SCAN+SOC single point with density of states (8 atoms, 300 k-points, 2,400-point k-mesh for the density of states): 18 s on 16 vCPUs (AMD EPYC).", "Together these used 18 vCPU-minutes and 3 s of an H100."]}}